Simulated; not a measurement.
{"formula": "La6ScIn5", "space_group": "P2/m", "property": "Bader charges", "method": {"name": "r²SCAN, with Bader's analysis of the density", "program": "our DFT code", "known_error": "In our tests on over 100 crystals, our DFT code's and VASP's mean charges of an element differed by 0.01 e in the median, and by about 0.3 e at most, in perchlorates, where our DFT code's match a calculation with all the electrons."}, "notes": ["Sites are numbered by element in the order of the structure's list, and are given only where an element's atoms differ by 0.05 e or more.", "A Bader charge is not an oxidation state: in a salt it's usually smaller, and in an alloy it also counts how the atoms share the space.", "Our own script averages the atoms' charges, and gives any maximum of the density on a bond between two like atoms of a non-metal or metalloid to those atoms.", "Electrons between the atoms, as in an electride, count as an atom's unless the density has a maximum there.", "The remaining notes are on the crystal's structure and ground state.", "r²SCAN can give a metal moments that are too large, or that the real one lacks, and can choose the wrong order."], "caution": "The crystal's structure or ground state is in some doubt; see the notes after the results.", "structure": {"cell": {"a": 5.989, "b": 7.02, "c": 8.793, "beta": 97.33}, "sites": [["La", "2i", 0, 0.2654, 0], ["La", "4o", 0.2964, 0.2529, 0.6554], ["Sc", "1d", 0.5, 0, 0], ["In", "1e", 0.5, 0.5, 0], ["In", "2m", 0.2127, 0, 0.3054], ["In", "2n", 0.2039, 0.5, 0.3215]], "relaxed_in": "r²SCAN", "starting_structure": "a calculated one from the Alexandria database"}, "values": {"mean_charges_e": {"La": 0.99, "Sc": 0.64, "In": -1.31}, "charges_of_unlike_sites_e": {"La1": 0.91, "La2": 1.03, "In1": -1.5, "In2": -1.38, "In3": -1.15}, "mean_basin_volumes_Å3": {"La": 27.2, "Sc": 22.0, "In": 36.3}}, "ground_state": {"method": "r²SCAN", "program": "our DFT code", "energy_above_hull_meV_per_atom": 66, "magnetic_order": "antiferromagnetic", "kind_of_order_is_decided_in_this_method": false}, "notes_on_the_results": {"notes": ["The remaining notes are on the crystal's structure and ground state.", "The magnetic order is undecided, since the lowest states are too close to rank with confidence."]}, "run_times": {"this_property": ["Our DFT code, r²SCAN single point with Bader charges (24 atoms, 140 k-points, spin-polarised): 4.2 min on 16 vCPUs (AMD EPYC)."]}}